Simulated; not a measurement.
{"subject": "Segregation of B in place of Si to the coincidence interface of C54 TiSi2(001) with Ti-terminated TiN(111)", "series": ["Guests in place of Si at the coincidence interface of C54 TiSi2(001) with Ti-terminated TiN(111), in which the guest changes", "B in place of Si at the interfaces of TiSi2 (C54), in which the other material or the faces that meet changes"], "method": "Plane-wave PAW r²SCAN, at a cutoff of 510 eV, with no spin–orbit coupling, zero-point energy or entropy. The periodic cell has 259 sites and one guest for every 1.38 nm² of the interface, 12.6 Å from its images. Its size is fixed, and its second interface, whose atoms are held, is 13.0 Å away across the TiSi2. The learned potential PET-MAD proposed forms at the interface from 113 starts. r²SCAN relaxed 8 of those forms, mostly the likeliest to be lowest. The perfect crystal, in a cell of 96 sites, was searched likewise. Throughout, the perfect crystal included, the guest replaces one Si atom. It may prefer another sort of site, which isn't compared here. A guest beside a vacancy wasn't tried, and a large one may lie lower there. Nor was it tried on the sites of the TiN or inside that, where it may lie lower. Relaxations ran to 0.015 eV/Å, looser than the program's default, on 4 k-points with a Gaussian smearing of 0.25 eV. Each energy is a single point on 19 k-points, at a smearing of 0.15 eV, with a search for lower electronic states, extrapolated to no smearing. In those the program solves a few k-points and interpolates to the rest, which isn't its default, and the search's trials take a coarser mesh. The other cells' meshes are about as dense. The other methods are such single points on r²SCAN's lowest structures, scaled to their own volume of TiSi2: PBEsol (480 eV, lengths × 0.996) and RPBE (480 eV, lengths × 1.0114). Neighbours are an element's atoms up to 1.25 times as far as its nearest. A Bader charge is left out where the program warned that the basins are ill-defined. A segregation energy is a form's energy less that of the guest's lowest form in the perfect crystal, so a negative one means that the interface binds it. Whether the guest would dissolve or precipitate isn't tested.", "known_errors": "In our tests on 6 cases at interfaces, twice the area moved the lowest segregation energy by 0.04 eV on average (8% of the mean size, and at most 0.11 eV), and the change in the work of separation by 0.07 eV on average (8% of the mean size, and at most 0.18 eV). Harder searches on other potentials found a form over 0.05 eV lower, in the bulk or at the interface, in none of 20 random cases, and on the faces in 4 of 20. None of those tests had a compound wire or SiO2. ", "lab_check": "Too few measurements could be compared to pass or fail our segregation energies at interfaces. Against the only one, a loosely measured enthalpy at Al's interface with Al₂O₃, r²SCAN bound the guest too weakly, by 57% of the measured size.", "clean_interface": {"method": "r²SCAN", "surface_cells_of_wire_and_partner": [7, 19], "angle_between_their_shortest_lattice_vectors_deg": 4.2, "wire_strain_percent": 0, "partner_principal_strains_percent": [-3.1, -3.6], "wire_thickness_A": 13.0, "partner_thickness_A": 9.7, "wire_atoms_in_a_full_layer": 21, "wire_atoms_added_at_the_interface": 0, "wires_outer_layers": [{"atoms": 21, "spacing_from_the_partners_first_layer_A": 2.31}], "pairs_across_the_interface": {"Si-N": {"shortest_A": 3.43}, "Si-Ti": {"shortest_A": 2.47, "within_3.25_A": {"pairs_per_nm2": 26.2, "mean_A": 2.76}}, "Ti-N": {"shortest_A": 3.65}, "Ti-Ti": {"shortest_A": 2.58, "within_3.84_A": {"pairs_per_nm2": 21.8, "mean_A": 3.21}}}, "work_of_separation_J_m2": 3.96, "work_of_parting_one_layer_within_the_wire_J_m2": 2.94, "doubts": ["Some of these results are doubtful; see the notes after them."], "found_by": "learned potentials' searches over translations and the number of the wire's formula units, with the lowest forms relaxed in r²SCAN. The orientation and termination were chosen, and the interface was kept sharp.", "notes_on_the_results": {"doubts": ["It has an electronic state 0.27 eV a cell below the one in which it was relaxed."]}}, "doubts": ["Some of these results are doubtful; see the notes after them."], "in_the_perfect_crystal": [{"form": "in place of Si", "r²SCAN": {"site_without_the_guest": {"neighbours": "5 Si at a mean 2.66 Å and 5 Ti at a mean 2.67 Å", "Voronoi_volume_A3": 13.9}, "guest_to_neighbours_A": {"Si": [2.34, 2.34, 2.54, 2.75, 2.75], "Ti": [2.48, 2.48, 2.72, 2.72, 2.75]}, "guest_Voronoi_volume_A3": 12.8, "largest_move_of_the_host_A": 0.17, "guest_Bader_charge_e": -0.91}}], "at_the_interface": [{"form": "off its site, 4.2 Å from the plane, with one Si site left empty 1.6 Å away", "such_places_per_nm2": 0.73, "r²SCAN": {"site_without_the_guest": {"neighbours": "5 Ti at a mean 2.68 Å and 5 Si at a mean 2.68 Å", "Voronoi_volume_A3": 14.3}, "guest_off_that_site_A": 1.63, "guest_to_neighbours_A": {"Si": [2.02, 2.03, 2.03], "Ti": [2.33, 2.52, 2.52, 2.54, 2.68]}, "guest_Voronoi_volume_A3": 10.3, "largest_move_of_the_host_A": 1.77, "guest_Bader_charge_e": -2.23, "segregation_energy_eV": -1.23}}, {"form": "in place of Si, 1.4 Å from the plane", "such_places_per_nm2": 0.73, "r²SCAN": {"site_without_the_guest": {"neighbours": "5 Si at a mean 2.76 Å and 5 Ti at a mean 2.60 Å", "Voronoi_volume_A3": 14.2}, "guest_off_that_site_A": 0.51, "guest_to_neighbours_A": {"Si": [2.1, 2.11, 2.57], "Ti": [2.31, 2.4, 2.4, 2.47, 2.55]}, "guest_Voronoi_volume_A3": 11.2, "largest_move_of_the_host_A": 0.77, "segregation_energy_eV": -1.06}}, {"form": "in place of Si, 1.4 Å from the plane", "such_places_per_nm2": 0.73, "r²SCAN": {"site_without_the_guest": {"neighbours": "4 Si at a mean 2.64 Å and 5 Ti at a mean 2.62 Å", "Voronoi_volume_A3": 14.0}, "guest_to_neighbours_A": {"Si": [2.12, 2.12, 2.21], "Ti": [2.31, 2.44, 2.62, 2.67]}, "guest_Voronoi_volume_A3": 11.5, "largest_move_of_the_host_A": 0.73, "guest_Bader_charge_e": -1.47, "segregation_energy_eV": -1.0}}, {"form": "off its site, 2.0 Å from the plane, with one Si site left empty 1.7 Å away", "such_places_per_nm2": 0.73, "r²SCAN": {"site_without_the_guest": {"neighbours": "6 Ti at a mean 2.75 Å and 5 Si at a mean 2.78 Å", "Voronoi_volume_A3": 14.9}, "guest_off_that_site_A": 1.73, "guest_to_neighbours_A": {"Si": [2.0, 2.02, 2.06], "Ti": [2.44, 2.45, 2.46, 2.82, 3.02]}, "guest_Voronoi_volume_A3": 12.0, "largest_move_of_the_host_A": 0.32, "segregation_energy_eV": -0.82}}, {"form": "off its site, 4.1 Å from the plane, with one Si site left empty 1.7 Å away", "such_places_per_nm2": 0.73, "r²SCAN": {"site_without_the_guest": {"neighbours": "5 Ti at a mean 2.66 Å and 6 Si at a mean 2.74 Å", "Voronoi_volume_A3": 14.0}, "guest_off_that_site_A": 1.66, "guest_to_neighbours_A": {"Si": [2.02, 2.03, 2.04], "Ti": [2.35, 2.45, 2.55, 2.56, 2.7]}, "guest_Voronoi_volume_A3": 10.4, "largest_move_of_the_host_A": 1.68, "guest_Bader_charge_e": -2.2, "segregation_energy_eV": -0.82}}, {"form": "off its site, 2.1 Å from the plane, with one Si site left empty 1.7 Å away", "such_places_per_nm2": 0.73, "r²SCAN": {"site_without_the_guest": {"neighbours": "6 Ti at a mean 2.76 Å and 5 Si at a mean 2.75 Å", "Voronoi_volume_A3": 14.8}, "guest_off_that_site_A": 1.73, "guest_to_neighbours_A": {"Si": [1.98, 2.01, 2.05], "Ti": [2.44, 2.46, 2.47, 2.83]}, "guest_Voronoi_volume_A3": 12.0, "largest_move_of_the_host_A": 0.33, "guest_Bader_charge_e": -2.17, "segregation_energy_eV": -0.78}}, {"form": "in place of Si, 3.4 Å from the plane (the tightest site)", "such_places_per_nm2": 0.73, "r²SCAN": {"site_without_the_guest": {"neighbours": "5 Si at a mean 2.61 Å and 5 Ti at a mean 2.67 Å", "Voronoi_volume_A3": 13.6}, "guest_off_that_site_A": 0.37, "guest_to_neighbours_A": {"Si": [2.15, 2.21, 2.31], "Ti": [2.36, 2.52, 2.55, 2.58]}, "guest_Voronoi_volume_A3": 11.9, "largest_move_of_the_host_A": 0.52, "guest_Bader_charge_e": -1.13, "segregation_energy_eV": -0.43}}, {"form": "off its site, 0.4 Å from the plane, with one Si site (the roomiest) left empty 1.6 Å away", "such_places_per_nm2": 0.73, "r²SCAN": {"site_without_the_guest": {"neighbours": "7 Ti at a mean 2.76 Å, 4 Si at a mean 2.81 Å and 3 N at a mean 3.95 Å", "Voronoi_volume_A3": 15.2}, "guest_off_that_site_A": 1.58, "guest_to_neighbours_A": {"Si": [1.97], "Ti": [2.19, 2.2, 2.24, 2.43, 2.65]}, "guest_Voronoi_volume_A3": 12.9, "largest_move_of_the_host_A": 0.57, "guest_Bader_charge_e": -1.93, "segregation_energy_eV": -0.36}}], "lowest_form": {"segregation_energy_eV": {"r²SCAN": -1.23, "PBEsol": -0.85, "RPBE": -1.05}, "agreement": "The methods agree on the sign. In r²SCAN, PBEsol and RPBE the interface binds the guest. They span 0.38 eV, or 31% of the largest."}, "cohesion": {"method": "The cell is parted between its two materials by 13 Å of vacuum, with a dipole correction, and relaxed. The change in the work of separation is the guest's energy on the faces less that in its lowest form at the interface (Rice and Wang's measure), so a positive one strengthens it and a negative one embrittles it. This is ideal brittle parting, with no plasticity, and it matters only as far as the guest gathers there. r²SCAN relaxed 6 of the potential's forms on the faces. The two materials stay joined at the cell's second interface.", "lab_check": "This sort missed its lab check, of the sign of a guest's effect on adhesion. With the guest in the lowest form that counted on either face, r²SCAN (in some cases r²SCAN+rVV10) had the right sign in 12 of 13 cases where it lowers a measured adhesion, and in 6 of 11 where it raises one (3 of 11 before we found values on oxides' faces unsound, and stopped counting them). With the guest kept on the wire's face those were 9 of 13 and 9 of 11. Most of the measurements are loose, and a bare face can be far more reactive than a real one.", "doubts": ["Some of these results are doubtful; see the notes after them."], "with_the_guest_on_the_face_of_the_wire": {"form": "0.9 Å beneath the outermost plane of the face of TiSi2, though open to the vacuum, with one Si site left empty 1.8 Å away", "r²SCAN": {"site_without_the_guest": {"neighbours": "4 Si at a mean 2.75 Å and 4 Ti at a mean 2.68 Å"}, "guest_off_that_site_A": 1.75, "guest_to_neighbours_A": {"Si": [1.99, 2.03, 2.04], "Ti": [2.41, 2.41, 2.52, 2.76]}, "largest_move_of_the_host_A": 0.58, "guest_Bader_charge_e": -2.15, "change_in_work_function_eV": 0.08, "segregation_energy_eV": -2.0}, "change_in_work_of_separation_eV_per_guest": {"r²SCAN": -0.77, "PBEsol": -0.72, "RPBE": -0.73}, "at_this_coverage": {"r²SCAN": {"J_m2": -0.09, "percent_of_the_clean_work": -2.3}}, "agreement": "The methods agree on the sign. In r²SCAN, PBEsol and RPBE it lowers the work of this parting, which may not be the easiest. They span 0.05 eV, or 6% of the largest."}, "with_the_guest_on_the_face_of_the_other_material": "No form there counted, so there's no value, though that parting may be the easier one.", "notes_on_the_results": {"doubts": ["In r²SCAN, PBEsol and RPBE, on the faces, the cell without the guest is magnetic, and the guest can change its moments.", "The clean TiSi2 parts more easily within itself, so this isn't where the joint would break, and its own atoms may also gain by staying on the other face."]}}, "structure": {"about": "The lowest form at the interface, relaxed in r²SCAN, in Å, from the guest outwards. The interface is normal to z.", "cell": [[11.873, 4.132, 0.0], [2.315, 12.397, 0.0], [-0.488, -0.307, 22.745]], "atoms": "B 0.00 0.00 0.00; Si -1.20 -0.82 -1.40; Si 1.31 0.73 -1.36; Si 1.32 -0.82 1.30; Ti -1.17 0.60 1.92; Ti -1.07 -2.12 0.84; Ti 1.25 1.98 0.91; Ti -1.11 1.89 -1.28; Ti 1.24 -2.04 -1.21; Si -3.33 -0.68 0.72; Si -1.14 3.30 0.70; Si 3.51 0.56 0.96; Si 0.10 1.34 -3.46; Si 0.07 -1.40 -3.45; Si 1.27 -3.50 0.86; Si -3.54 0.65 -1.31; Si 1.26 3.39 -1.27; Si -1.14 -3.50 -1.32; Si 3.67 -0.73 -1.21; Si 0.38 2.18 3.35; Ti -2.31 -0.02 -3.47; Ti -3.56 2.00 0.91; Si -2.23 -1.56 3.20; Ti 2.48 -0.04 -3.41; Si 0.11 -2.82 3.14; Ti -3.49 -2.12 -1.35; Ti 3.62 2.00 -1.20; Ti 3.69 -2.13 0.96; Si 2.87 1.51 3.27; Si -2.84 1.78 3.41; Si 2.86 -1.89 3.34; Si 2.41 2.68 -3.37; Si -2.36 2.70 -3.40; Si -2.24 -2.76 -3.46; Si 1.22 4.75 0.78; Si -3.45 -3.50 0.75; Si 2.49 -2.76 -3.34; Si -3.47 3.39 -1.24; Si -1.08 -4.84 0.76; Si -1.17 4.75 -1.29; Si 3.68 3.38 0.97; Si 3.61 -3.48 -1.22; Si 1.31 -4.84 -1.28; Ti -1.79 4.01 2.89; Ti 0.11 -0.46 5.27; Ti 0.05 4.09 -3.38; Ti -4.47 -0.08 2.87; Ti 0.10 -4.14 -3.41; Ti 2.16 4.09 2.95; Ti -2.24 -4.11 2.90; Ti 0.09 -0.03 -5.66; Ti 2.33 -4.35 2.94; Ti 4.91 -0.04 2.98; Ti -1.17 2.11 5.38; Si -4.51 -2.76 2.72; Si -4.67 1.36 -3.45; Ti -2.76 -0.23 5.31; Si -4.74 -1.40 -3.46; Si 4.81 -1.43 -3.35; Si 3.58 4.71 -1.27; Ti 1.72 1.93 5.50; Si 4.87 1.40 -3.37; Si -3.45 -4.90 -1.28; Si -0.02 2.76 -5.51; Si -2.29 1.39 -5.60; Si 0.02 -5.59 2.73; Si 2.44 -1.44 -5.54; Ti 2.99 -0.62 5.42; Si 0.14 -2.76 -5.58; Si 2.48 1.35 -5.56; Si -2.36 -1.42 -5.61; Ti -5.85 -2.08 0.81; Ti -1.48 -2.87 5.37; Ti 1.42 -3.05 5.34; Ti 1.21 6.14 -1.30; Si 0.11 5.79 3.23; N 0.21 1.15 6.58; Si 5.23 2.66 3.20; N -1.37 -1.20 6.51; N 1.48 -1.41 6.53; Si -2.30 -5.53 -3.40; Si 2.47 5.50 -3.38; Ti 0.43 4.43 5.35; Si -5.91 -3.52 -1.26; Si 6.04 3.43 -1.30; Ti -4.71 4.08 -3.37; Ti -4.66 -4.15 -3.37; Ti 3.66 6.12 0.82; Ti -4.03 2.30 5.48; Ti 4.80 4.11 -3.42; Ti -3.43 -6.26 0.89; Ti 2.43 4.08 -5.46; N -2.65 1.37 6.60; Ti 4.80 0.00 -5.46; Ti 4.58 1.64 5.42; Ti 2.46 -4.15 -5.48; Ti -2.34 4.11 -5.56; Ti -4.37 -2.68 5.22; Ti -2.28 -4.15 -5.58; Ti -4.72 -0.01 -5.65; N 3.11 0.97 6.64; N -0.10 -3.85 6.50; Ti -0.28 -5.50 5.21; Si -5.77 -4.85 0.87; Ti -2.46 4.76 5.37; Ti 4.21 -3.33 5.38; Si 5.95 4.72 0.86; N -1.06 3.77 6.57; Ti 3.37 4.27 5.40; Si 4.52 5.31 3.21; N 1.85 3.58 6.59; Si -4.62 -2.80 -5.53; Si 0.02 5.51 -5.46; Si -4.52 -5.45 3.21; Si 0.04 -5.55 -5.49; Si 4.76 2.73 -5.58; Si -4.78 2.74 -5.57; Si 4.89 -2.77 -5.46; N -4.27 -1.02 6.50; Ti -1.28 0.43 7.77; Si -1.17 0.76 -7.81; Ti 1.13 2.06 -7.58; Ti 1.60 0.21 7.80; Ti -1.05 -1.93 -7.66; N -3.00 -3.62 6.51; Si 1.57 -0.82 -7.84; Ti 0.00 -2.17 7.74; N 4.36 -1.67 6.56; Ti -3.10 -5.31 5.41; N 2.74 -4.06 6.57; Ti 0.34 2.83 7.80; Ti -2.89 -1.97 7.72; Si 1.23 -3.60 -7.68; Si -3.48 -0.73 -7.85; N -3.93 4.01 6.54; Ti 2.87 -2.39 7.79; Ti -5.84 -6.28 -1.22; Si -1.13 3.59 -7.82; Ti -3.58 1.96 -7.66; Ti 5.99 6.16 -1.26; Si 3.77 0.81 -7.80; Ti 3.81 -1.99 -7.58; Ti -2.55 3.06 7.79; N 4.73 3.32 6.57; Ti -4.16 0.64 7.76; Ti 3.23 2.62 7.82; Si 1.18 4.78 -7.42; Si -4.63 -6.92 -3.38; Si 4.76 6.84 -3.38; Ti 4.49 -0.01 7.80; N 0.11 -0.51 9.04; Si -4.66 -5.55 -5.46; Ti 6.18 4.05 5.33; Ti -1.61 -4.57 7.74; Si 3.43 3.40 -7.78; Ti 1.25 -4.79 7.75; Si 4.81 5.53 -5.55; N -1.73 -6.26 6.54; Si -3.42 -3.54 -7.82; Si -1.13 -4.77 -7.83; N -1.15 2.10 9.05; N -5.87 -3.42 6.53; N 1.72 1.89 9.08; N -2.78 -0.31 9.02; N 3.45 5.96 6.51; Ti -6.01 -5.11 5.39; Ti 1.96 5.22 7.77; N 2.99 -0.73 9.07; N -1.51 -2.91 9.01; N 1.37 -3.12 9.04; Si -5.81 -7.71 0.97; Si 6.06 7.56 0.91; Ti -5.75 -2.06 -7.61; Ti -5.77 -1.76 7.75; Si 6.68 6.57 3.19; Ti 4.99 6.67 5.39; Ti -4.50 -4.35 7.77; Si -6.55 -6.86 3.18; Ti 0.50 -0.18 -10.02; N -4.62 -6.02 6.59; N 0.47 4.49 9.06; N -4.04 2.31 9.04; Ti -2.29 0.00 -10.01; Ti -0.68 2.35 -9.98; N 4.61 1.66 9.06; Ti -3.47 -6.18 -7.59; Ti 3.50 6.16 -7.60; N -4.39 -2.69 9.03; Ti 0.23 1.16 10.35; Ti 4.84 4.99 7.78; Ti -1.39 -1.24 10.29; Ti 2.25 2.18 -10.00; N -2.42 4.71 9.07; Ti 1.85 -2.75 -9.97; Ti 1.47 -1.46 10.33; Ti -1.03 -2.63 -10.15; Si -5.78 -4.73 -7.44; N 4.24 -3.33 9.06; Ti 3.41 -0.46 -9.99; N 3.34 4.29 9.07; N -0.24 -5.51 9.04; N -5.65 -0.09 9.04; Ti -2.65 1.37 10.30; N 6.32 5.71 6.57; Ti 3.10 0.93 10.34; Si 5.71 4.91 -7.82; Ti -3.24 -6.96 7.78; N -3.12 -5.30 9.04; Ti -3.89 -2.34 -9.99; Ti -0.12 -3.85 10.30; Ti 0.92 4.79 -9.89; Ti -1.04 3.76 10.35; Ti -3.54 2.63 -10.16; Ti 1.85 3.56 10.36; Ti -4.26 -1.03 10.30; Ti -5.08 0.18 -10.03; Ti 0.27 -5.17 -9.99; N -0.81 0.74 -11.24; Ti -3.01 -3.65 10.29; Ti -1.93 4.99 -10.03; N 0.48 -1.87 -11.21; Ti 4.37 -1.67 10.37; N 2.08 0.51 -11.18; Ti 5.05 1.94 -10.04; Ti 2.75 -4.08 10.34; Ti 4.72 -3.09 -9.99; Ti -2.64 -4.97 -10.05; N -2.41 -1.67 -11.24; N 0.84 3.13 -11.16; Ti 3.88 4.59 -10.01; Ti -3.93 3.98 10.32; Ti 4.72 3.32 10.32; N -3.66 0.95 -11.25; N 3.36 -2.11 -11.20; N -2.03 3.34 -11.22; Ti -6.13 -6.75 7.80; N -6.00 -5.09 9.07; N -1.13 -4.29 -11.24; N 1.76 -4.47 -11.16; N 3.71 2.92 -11.21; Ti -1.73 -6.25 10.33; N 4.97 0.27 -11.14; Ti -5.47 -4.78 -9.89; N 4.94 6.67 9.05; Ti -5.88 -3.43 10.34; Si -5.78 -7.67 -7.83; Ti 3.46 5.94 10.34; Si 5.99 7.78 -7.69; N -5.29 -1.47 -11.22; Ti 6.45 7.40 7.78; N -4.03 -4.04 -11.19; N 2.45 5.52 -11.15; Ti -4.63 -6.03 10.35; Ti 5.45 6.87 -9.96; N -2.74 -6.66 -11.18; Ti 6.33 5.72 10.30; N 5.36 5.27 -11.22; N -5.65 -6.44 -11.15; N 6.91 7.68 -11.20"}, "notes_on_the_results": {"doubts": ["A form that counts at the interface moves three or more of the host's atoms by over 0.6 Å in this narrow cell, so its energy may depend on the coverage. ", "In r²SCAN, PBEsol and RPBE, at the interface, the cell without the guest is magnetic, which may be an artefact."]}, "run_times": ["relaxations with the learned potential PET-MAD, which propose the guest's sites, 3 runs (96 to 259 atoms): 66 to 3,007 s each on 16 vCPUs (AMD EPYC, Intel Xeon).", "r²SCAN relaxation, 3 runs (96 atoms): 71 to 94 s each on 8 vCPUs (AMD EPYC).", "r²SCAN single point, with a search for lower electronic states, in the DFT code, 2 runs (96 atoms): 285 to 318 s each on 8 vCPUs (AMD EPYC).", "PBEsol stresses of the perfect crystal, for its lattice, in the DFT code (6 atoms): 76 s on 16 vCPUs (AMD EPYC).", "PBEsol single point, with a search for lower electronic states, in the DFT code, 2 runs (96 atoms): 182 to 282 s each on 8 vCPUs (AMD EPYC).", "RPBE stresses of the perfect crystal, for its lattice, in the DFT code (6 atoms): 59 s on 16 vCPUs (AMD EPYC).", "RPBE single point, with a search for lower electronic states, in the DFT code, 2 runs (96 atoms): 148 to 238 s each on 8 vCPUs (AMD EPYC, Intel Xeon).", "r²SCAN relaxation, 2 runs (259 atoms): 18 to 73 s each on one H200.", "r²SCAN relaxation, 14 runs (259 atoms): 363 to 4,288 s each on 16 vCPUs (AMD EPYC, Intel Xeon).", "r²SCAN single point, with a search for lower electronic states, in the DFT code, 2 runs (259 atoms): 107 to 141 s each on one H200.", "r²SCAN single point, with a search for lower electronic states, in the DFT code, 8 runs (259 atoms): 2,300 to 5,774 s each on 32 vCPUs (AMD EPYC, Intel Xeon).", "PBEsol single point, with a search for lower electronic states, in the DFT code (259 atoms): 4,552 s on 32 vCPUs (Intel Xeon).", "PBEsol single point, with a search for lower electronic states, in the DFT code, 2 runs (259 atoms): 117 to 216 s each on one H200.", "RPBE single point, with a search for lower electronic states, in the DFT code (259 atoms): 2,066 s on 32 vCPUs (AMD EPYC).", "RPBE single point, with a search for lower electronic states, in the DFT code, 2 runs (259 atoms): 80 to 159 s each on one H200.", "r²SCAN relaxation, 9 runs (259 atoms): 1,190 to 4,866 s each on 32 vCPUs (AMD EPYC, AMD EPYC 9755, Intel Xeon).", "r²SCAN relaxation, in which at least one calculation stopped for want of memory: 3,567 s on 32 vCPUs (AMD EPYC).", "r²SCAN relaxation, 3 runs (259 atoms): 74 to 209 s each on one H100.", "r²SCAN single point, with a search for lower electronic states, in the DFT code, 2 runs (259 atoms): 105 to 110 s each on one H100.", "PBEsol single point, with a search for lower electronic states, in the DFT code, 2 runs (259 atoms): 190 to 243 s each on one H100.", "RPBE single point, with a search for lower electronic states, in the DFT code, 2 runs (259 atoms): 72 s each on one H100."]}